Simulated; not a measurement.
{"formula": "Cs4SrPb3F12", "space_group": "Im-3m", "property": "spin–orbit splittings at the band edges", "method": {"name": "r²SCAN with spin–orbit coupling", "program": "dft", "known_error": "In our tests on 11 semiconductors with no atom heavier than tellurium, r²SCAN's split-off energies were typically 5% under the measured ones (in Carrier and Wei, arXiv:cond-mat/0403409), while its gaps are usually too narrow, and its spin splittings have had only one test against measurement (Sakano et al., arXiv:1205.3005)."}, "notes": ["The bands, and so the gap, were made self-consistent with spin–orbit coupling, with no atom moved.", "The crystal has an inversion, which with time reversal keeps every level twofold, so no band's spins are split.", "The remaining notes are on the crystal's structure and ground state.", "Without spin–orbit coupling, the gap in r²SCAN of a halide of Tl or Pb is typically about 10% too narrow.", "With spin–orbit coupling a gap in r²SCAN is usually too narrow, so it needn't be nearer the real one than the gap without."], "values": {"r²SCAN_gap_without_the_coupling_eV": 3.91, "r²SCAN_gap_with_the_coupling_eV": 2.99, "valence_top_at": "H", "conduction_bottom_at": "H", "valence_spin_splitting_meV": 0, "valence_spin_splitting_coefficient_α_eV_Å": 0, "conduction_spin_splitting_meV": 0, "conduction_spin_splitting_coefficient_α_eV_Å": 0}, "structure": {"cell": {"a": 9.635}, "sites": [["Cs", "8c", 0.25, 0.25, 0.25], ["Sr", "2a", 0, 0, 0], ["Pb", "6b", 0, 0.5, 0.5], ["F", "12d", 0.25, 0, 0.5], ["F", "12e", 0.2476, 0, 0]], "relaxed_in": "r²SCAN", "starting_structure": "a calculated one from the Alexandria database"}, "ground_state": {"method": "r²SCAN", "program": "dft", "energy_above_hull_meV_per_atom": 16, "magnetic_order": "none"}, "notes_on_the_results": {"notes": ["Without the coupling, the conduction edge at H is a threefold level. With it, the second pair of levels there lies 935 meV higher than the first, and the third 935 meV higher. The closest fit to one threefold level has a split-off energy of 935 meV. That doesn't count as a value, since without the coupling another level lies 868 meV higher, and the coupling here may be strong enough to mingle the two.", "Without the coupling, the valence edge isn't a threefold level that lies clear of the other bands, so it gets no split-off energy."]}, "run_times": {"this_property": ["r²SCAN+SOC single point with band energies (20 atoms, 3×3×3 k-mesh, with a search for the band edges over many further k-points): 18 s on 16 vCPUs (Intel Xeon)."]}}